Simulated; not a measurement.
{"formula": "BaZrO3", "space_group": "Pm-3m", "property": "surface energy and band edges", "of": {"face": "(1 0 0)", "terminations": ["BaO, with ZrO2 at 2.10 Å beneath it as cut", "ZrO2, with BaO at 2.10 Å beneath it as cut"]}, "method": {"name": "r²SCAN on a slab, with HSE06 for the band edges that are marked so", "program": "dft", "known_error": "In our tests on ten faces, ionisation energies were on average 0.4 eV off in HSE06 and 0.8 in r²SCAN, and up to 1.1 and 1.7 too low (MgO), and seven faces' affinities 0.3 and 0.4 eV off on average, and up to 0.9 and 1.2; the surface energy is untested."}, "notes": ["The band edges are the crystal's own, and leave out the face's states in the gap, which either side may hold.", "The cut breaks 22.6 Ba–O (2.97 Å) and 5.7 Zr–O (2.10 Å) bonds per nm², for the two new faces together.", "The slab's two sides differ, so its energy and stress are their means, and any pair of numbers is in the order of the terminations.", "The slab is bare and stoichiometric. A learned potential (PET-OMat) chose its cut and starting positions, from which r²SCAN relaxed it, with its middle held. A reconstruction may have been missed.", "The remaining notes are on the crystal's structure and ground state.", "The gap in r²SCAN is typically 20 to 30% too narrow, by our tests."], "values": {"mean_surface_energy_J_per_m2": 1.17, "ionisation_energy_eV": [3.98, 5.64], "electron_affinity_eV": [0.25, 1.91], "ionisation_energy_hse06_eV": [4.63, 6.23], "electron_affinity_hse06_eV": [-0.06, 1.54], "filled_surface_states_above_valence_top_eV": 0.69, "mean_tensile_surface_stress_averaged_over_directions_N_per_m": 1.7, "outer_atoms_move_out_from_slab_middle_A": [{"Ba": -0.16, "O": -0.01}, {"Zr": -0.11, "O": -0.08}]}, "structure": {"cell": {"a": 4.205}, "sites": [["Ba", "1a", 0, 0, 0], ["Zr", "1b", 0.5, 0.5, 0.5], ["O", "3c", 0, 0.5, 0.5]], "relaxed_in": "r²SCAN", "starting_structure": "a measured one from the Crystallography Open Database", "slab": {"atoms": 30, "thickness_A": 25.2, "surface_cell": {"a": 4.21, "b": 4.21, "gamma": 90.0}}}, "ground_state": {"method": "r²SCAN", "program": "dft", "energy_above_hull_meV_per_atom": 0, "magnetic_order": "none"}, "run_times": {"this_property": ["The learned potential PET-OMat, first guess at the structure, which DFT may not use (5 atoms): 9 s on 4 vCPUs (AMD EPYC).", "The learned potential PET-OMat, screening and relaxations of candidate slabs, 3 runs (at most 128 atoms): from 34 s (1 face) to 2.7 min (7 faces) on 16 vCPUs (AMD EPYC), summing to 4.4 min.", "r²SCAN single point, 11 runs: from 1 s (5 atoms, 150 k-points) to 2.6 min (50 atoms, 6 k-points, cell with vacuum) on 4 vCPUs, summing to 8.0 min.", "r²SCAN single point, 7 runs (cell with vacuum): from 36 s (50 atoms, 12 k-points) to 2.3 min (90 atoms, 9 k-points) on 16 vCPUs, summing to 7.3 min.", "r²SCAN relaxation in a fixed cell (20 atoms, 16 k-points, cell with vacuum, 5 steps): 92 s on 4 vCPUs (Intel Xeon).", "r²SCAN relaxation in a fixed cell, 7 runs (cell with vacuum): from 53 s (30 atoms, 16 k-points, 5 steps) to 9.1 min (90 atoms, 4 k-points, 9 steps) on 16 vCPUs, summing to 32 min.", "r²SCAN single point with band energies, 4 runs (cell with vacuum): from 49 s (30 atoms, 25 k-points, bands at 23 k-points) to 9.4 min (90 atoms, 9 k-points, bands at 14 k-points) on 16 vCPUs, summing to 15 min.", "r²SCAN single point with band energies (5 atoms, 5×5×5 k-mesh, bands at 1 k-point): 4 s on 4 vCPUs (Intel Xeon).", "HSE06 single point with band energies (5 atoms, 5×5×5 k-mesh, bands at 1 k-point): 7 s on 16 vCPUs (Intel Xeon).", "HSE06 single point, 4 runs (cell with vacuum): from 56 s (20 atoms, 9 k-points) to 71 min (60 atoms, 4 k-points) on 16 vCPUs, summing to 88 min.", "Together these used 40 vCPU-hours.", "These runs were for 4 cuts of its faces together."]}}